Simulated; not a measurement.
{"formula": "LaCo2AsN", "space_group": "Cmcm", "property": "surface energy and work function", "of": {"face": "(1 1 2)", "termination": "Co, with As at 0.10 Å beneath it as cut"}, "method": {"name": "r²SCAN on a slab", "program": "dft", "known_error": "In our r²SCAN tests on four faces of Fe and Ni, work functions were 0.25 to 1.0 eV too low, and Fe's mean surface energy matched measurement; other magnets' are untested."}, "notes": ["The slab was started in the crystal's magnetic order, and no other was tried at the face.", "The surface stress is rough: in our test on one face of a metal, it went from 0.8 to 1.9 N/m with the mesh and the thickness.", "The moments are sizes, for each element's outermost atoms, however deep those lie. Each is within a sphere whose radius is about 0.4 of its atom's shortest bond, so a change in that bond at the face changes the value by that alone.", "The cut breaks 13.7 La–Co (3.15 to 3.29 Å), 10.3 Co–As (2.40 to 2.44 Å), 6.8 Co–Co (2.73 to 2.77 Å), 6.8 La–N (2.61 Å), 3.4 La–As (3.15 Å) and 3.4 La–La (3.62 Å) bonds per nm², for the two new faces together.", "The slab is bare and stoichiometric. A learned potential (PET-OMat) chose its cut and starting positions, from which r²SCAN relaxed it. A reconstruction may have been missed, and no other thickness was tried.", "The remaining notes are on the crystal's structure and ground state.", "r²SCAN can give a metal moments that are too large, or that the real one lacks, and can choose the wrong order.", "r²SCAN puts the magnetic metals Cr, Fe and Co too low in energy beside many of their compounds, so this crystal's energy above the hull may be too high."], "structure": {"cell": {"a": 3.768, "b": 11.085, "c": 7}, "sites": [["La", "4c", 0, 0.4581, 0.25], ["Co", "8f", 0, 0.1671, 0.0521], ["As", "4c", 0, 0.7306, 0.25], ["N", "4a", 0, 0, 0]], "relaxed_in": "r²SCAN", "starting_structure": "a calculated one from the Materials Project", "slab": {"atoms": 50, "thickness_A": 12.5, "surface_cell": {"a": 5.85, "b": 10.29, "gamma": 76.4}}}, "values": {"surface_energy_J_per_m2": 0.95, "work_function_eV": 3.42, "tensile_surface_stress_averaged_over_directions_N_per_m": 0.5, "outer_atoms_move_out_from_slab_middle_A": {"Co": -0.41}, "moment_within_spheres_of_topmost_atoms_μB": {"Co": 1.55}, "their_moment_within_spheres_in_the_crystal_μB": {"Co": 1.43}}, "ground_state": {"method": "r²SCAN", "program": "dft", "energy_above_hull_meV_per_atom": 19, "magnetic_order": "antiferromagnetic"}, "run_times": {"this_property": ["The learned potential PET-OMat, first guess at the structure, which DFT may not use (10 atoms): 13 s on 4 vCPUs (AMD EPYC).", "The learned potential PET-OMat, screening and relaxations of candidate slabs, 3 runs (at most 96 atoms): from 37 s (1 face) to 4.8 min (15 faces) on 16 vCPUs (AMD EPYC), summing to 6.5 min.", "r²SCAN relaxation in a fixed cell, 3 runs (spin-polarised, cell with vacuum): from 6.1 min (40 atoms, 35 k-points, 7 steps) to 11 min (50 atoms, 28 k-points, 8 steps) on 16 vCPUs (AMD EPYC), summing to 24 min.", "r²SCAN single point, 6 runs (spin-polarised): from 2.2 min (10 atoms, 1,560 k-points) to 8.7 min (40 atoms, 80 k-points, cell with vacuum) on 16 vCPUs (AMD EPYC), summing to 29 min.", "Together these used 16 vCPU-hours.", "These runs were for 3 cuts of its faces together."]}}